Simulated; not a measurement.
{"formula": "BaSr2CuF8", "space_group": "P-1", "property": "a calculation that gave no result", "of": {"calculation": "magnetocrystalline anisotropy", "settings": {"functional": "r2SCAN", "self-consistent": false}}, "method": {"name": "magnetocrystalline anisotropy, for the crystal as relaxed in r²SCAN+U (U = 3 eV on Cu)", "program": "dft"}, "notes": ["The remaining notes are on the crystal's structure and ground state.", "In our tests on five chlorides and bromides, the gap in r²SCAN with a U was up to 1.5 eV too narrow. We have tested no fluoride, whose gap may be several eV too narrow.", "r²SCAN+U can choose the wrong magnetic order, or give one to a crystal that really has none."], "caution": "The crystal's structure or ground state is in some doubt; see the notes after the results.", "structure": {"cell": {"a": 4.214, "b": 5.772, "c": 8.129, "alpha": 83.69, "beta": 87.86, "gamma": 84.04}, "sites": [["Ba", "1a", 0, 0, 0], ["Sr", "2i", 0.4884, 0.4734, 0.2637], ["Cu", "1b", 0, 0, 0.5], ["F", "2i", 0.039, 0.3264, 0.7544], ["F", "2i", 0.0538, 0.1779, 0.2928], ["F", "2i", 0.3749, 0.7803, 0.4735], ["F", "2i", 0.4811, 0.2674, 0.0141]], "relaxed_in": "r²SCAN+U (U = 3 eV on Cu)", "starting_structure": "a calculated one from the Alexandria database"}, "ground_state": {"method": "r²SCAN+U", "program": "dft", "energy_above_hull_meV_per_atom": 76, "magnetic_order": "ferromagnetic", "kind_of_order_is_decided_in_this_method": false}, "notes_on_the_results": {"notes": ["The anisotropy is not settled, since second variation couldn't be solved, and self-consistent runs alone aren't made for an order of so low a symmetry. The finest k-mesh has 64 points, with a smearing of 0.05 eV.", "The remaining notes are on the crystal's structure and ground state.", "The magnetic order is undecided, since the lowest states are too close to rank with confidence."]}, "run_times": {"this_calculation": ["r²SCAN single point with force-theorem magnetic anisotropy, stopped by an error (12 atoms, 64 k-points, spin-polarised): 28 s on 16 vCPUs (AMD EPYC).", "r²SCAN single point (12 atoms, 64 k-points, spin-polarised): 52 s on 4 vCPUs (AMD EPYC).", "pymatgen, Ewald sums of magnetic dipoles: 1 s on 4 vCPUs (Intel Xeon).", "Together these used 11 vCPU-minutes."]}}